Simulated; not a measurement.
{"material": "ZrSi on InAlP₂(001)", "family": "semiconductors under one contact", "design": {"semiconductor": "InAlP2", "face": "(001)", "contact": "ZrSi"}, "name": "ZrSi on InAlP₂(001)", "semiconductor": "InAlP2", "semiconductor_face": "(001)", "contact": "ZrSi", "contact_structure": "FeB type", "contact_space_group": "Pnma", "spin": "none, so any magnetic order is left out", "terminating_element": null, "segregated_element": null, "method": "Periodic cells of alternating semiconductor and contact, each with two interfaces and its own orientation of the contact, which takes the strain. The learned potential PET-MAD chose each cell's endings and arrangement. Our DFT code then relaxed all but the semiconductor's middle in r²SCAN (PAW, 480 eV). A barrier joins r²SCAN's Fermi level to the bulk's HSE06 band edges through the electrostatic potential in that middle, with spin–orbit coupling in the valence edge. It and the interface energy are means of the cell's two interfaces. The interface energy is against the bulk semiconductor and the strained contact, whose strain energy is the learned potential's, at the chemical potentials given, which are in the middle of any range that is left free, and against the pure element for any added atoms. That with no reservoir has each cell at the potentials that favour it least, of those that the two crystals allow with the difference between the two mixed elements held as given. A relaxation has settled once its forces are under 0.12 eV/Å and the next step promises under 0.03 eV, or once they are under 0.35 eV/Å and two steps have gained under 0.03 eV.", "check_against_measurements": {"summary": "The calculated electron barriers were compared with 84 published values, for cleanly laid metals and a few silicides on 16 semiconductors, and their difference between two semiconductors under one contact was 0.42 eV off (root mean square), or 0.38 eV without two partly finished cases. Diamond, SiC, GaN and ZnO were then set aside, as their barriers had been 0.6 to 1.2 eV off in separate checks of changing the contact, and on the other eleven it was 0.30 eV off, against 0.58 eV for predicting none, with barriers that were 0.16 eV too low on average, and nearly 0.4 eV on ZnS, ZnTe and CdTe. The difference between two contacts on one III–V crystal was worse than predicting none, and so was that between two nitrides or other such compounds on Si or Ge. On Ge, counting a later comparison, six of the seven contacts that were calculated under 0.35 eV measure 0.49 to 0.60. The ordered alloys, InAs, GaSb, AlSb, AlP, BP, BAs, BeTe, CdSe, the polar faces of CdS, compound contacts on any of these but Si and Ge, hole barriers, interface energies and the effect of changing the face are unchecked.", "properties": {"electron barrier": {"bar": "missed, with an error in a change of 0.42 eV, against a bar of 0.40 and 1.50 for predicting no change, once two partly finished cases are counted", "least_change_taken_as_resolved": "0.45 eV"}}, "failed": {"a barrier's change between two contacts on one III–V crystal": "an error in a change of 0.22 eV, against a bar of 0.40 and 0.17 for predicting no change", "a barrier's change between two nitrides or other such compounds on Si or Ge": "an error in a change of 0.36 eV, against a bar of 0.40 and 0.26 for predicting no change"}}, "notes": ["every interface is clean and at 0 K; the search lets the outer 3 to 4 Å of each crystal mix, which for a reactive metal can take up most or all of the contact, as that may be only 11 Å thick", "the search is short and can miss the lowest arrangement, and the barriers have no image lowering or band bending", "the k-mesh is shifted to leave out the zone's centre, so states at a band's very edge aren't sampled; a negative barrier means that the Fermi level lies in the band, and its size is rough", "VASP supplied the band edges' small steps from the k-mesh to the true extrema, and the spin–orbit shift", "the two mixed elements' chemical potentials differ as the energies of formation of InP and AlP do, or as nearly as the contact allows", "InAlP₂ is an ordered crystal, which stands for the alloy with equal parts"], "caution": "Some of these results are doubtful; see the notes after them.", "electron_barrier_eV": 1.13, "hole_barrier_eV": 1.1, "hse06_band_gap_eV": 2.23, "interface_energy_J_per_m2": 0.53, "interface_energy_with_no_reservoir_J_per_m2": 1.65, "values_are": "means over the cells", "cells_without_a_result": 0, "barrier_standard_error_eV": 0.32, "barrier_standard_error_is": "from these cells' scatter", "chemical_potentials_against_the_elements_eV": {"In": -0.36, "Al": -1.1, "P": -0.36, "Zr": -0.99, "Si": -0.99}, "cells": [{"contact_face": "(100)", "contact_strains_percent": [1.2, -5.4], "area_angstrom2": 96.6, "formula": "Al23In24P54Si40Zr50", "electron_barrier_eV": 1.45, "hole_barrier_eV": 0.78, "interface_energy_J_per_m2": 0.7, "rough_electron_barriers_at_the_semiconductors_upper_and_lower_faces_from_the_field_in_its_middle_eV": [1.69, 1.21], "depth_of_the_deepest_atom_whose_bonding_differs_from_the_bulks_angstrom": 4.2, "k_mesh": [4, 4, 1], "largest_force_eV_per_angstrom": 0.047, "relaxation_settled": true, "thickest_mixed_layer_angstrom": 0.0, "contact_atoms": 90, "contact_atoms_over_3.6_angstrom_from_the_semiconductors": 70, "structure_from_the_learned_potential": {"lattice_angstrom": [[4.012, 8.024, 0.0], [-8.024, 8.024, 0.0], [1.712, -6.673, 40.745]], "species": ["Si", "Si", "Si", "Si", "Si", "Si", "Si", "Si", "Si", "Si", "Zr", "Zr", "Zr", "Zr", "Zr", "Zr", "Zr", "Zr", "Zr", "Zr", "P", "P", "P", "P", "P", "P", "In", "In", "In", "In", "In", "In", "P", "P", "P", "P", "P", "P", "Al", "Al", "Al", "Al", "Al", "Al", "P", "P", "P", "P", "P", "P", "In", "In", "In", "In", "In", "In", "P", "P", "P", "P", "P", "P", "Al", "Al", "Al", "Al", "Al", "Al", "P", "P", "P", "P", "P", "P", "In", "In", "In", "In", "In", "In", "P", "P", "P", "P", "P", "P", "Al", "Al", "Al", "Al", "Al", "Al", "P", "P", "P", "P", "P", "P", "In", "In", "In", "In", "In", "In", "P", "P", "P", "P", "P", "Al", "Al", "Al", "Al", "Al", "P", "P", "P", "P", "P", "P", "P", "Zr", "Zr", "Zr", "Zr", "Zr", "Zr", "Zr", "Zr", "Zr", "Zr", "Si", "Si", "Si", "Si", "Si", "Si", "Si", "Si", "Si", "Si", "Zr", "Zr", "Zr", "Zr", "Zr", "Zr", "Zr", "Zr", "Zr", "Zr", "Si", "Si", "Si", "Si", "Si", "Si", "Si", "Si", "Si", "Si", "Zr", "Zr", "Zr", "Zr", "Zr", "Zr", "Zr", "Zr", "Zr", "Zr", "Si", "Si", "Si", "Si", "Si", "Si", "Si", "Si", "Si", "Si", "Zr", "Zr", "Zr", "Zr", "Zr", "Zr", "Zr", "Zr", "Zr", "Zr"], "cartesian_positions_angstrom": [[-1.181, 8.834, -15.324], [-1.946, 2.4, -15.312], [-4.378, 7.207, -15.299], [-3.592, 13.642, -15.288], [1.248, 4.002, -15.278], [-0.167, 10.926, -14.67], [-3.446, 9.307, -14.664], [-1.008, 4.499, -14.637], [2.191, 6.112, -14.62], [-6.622, 7.694, -14.573], [-1.369, 13.19, -13.814], [1.011, 8.44, -13.787], [-2.155, 6.815, -13.767], [-4.545, 11.607, -13.725], [0.237, 1.976, -13.72], [-1.773, 10.054, -12.74], [0.65, 5.193, -12.633], [-2.511, 3.612, -12.613], [-4.205, 14.772, -12.573], [-4.903, 8.323, -12.54], [-3.782, 5.803, -11.978], [-6.169, 10.838, -11.901], [2.639, 9.107, -11.891], [-0.479, 7.588, -11.854], [-2.891, 12.383, -11.841], [-2.511, 8.095, -11.129], [2.049, 5.992, -10.048], [-6.009, 6.483, -10.003], [-2.064, 5.434, -9.854], [-2.017, 10.385, -9.774], [-1.956, 2.407, -9.742], [-5.966, 9.576, -9.72], [0.028, 5.996, -8.392], [-4.018, 14.081, -8.357], [-4.073, 5.971, -8.32], [0.017, 10.048, -8.254], [0.039, 1.996, -8.246], [-3.983, 10.07, -8.214], [-0.017, 7.987, -7.042], [-3.972, 7.992, -7.004], [0.06, 4.046, -6.998], [-4.017, 12.103, -6.994], [3.978, 8.002, -6.978], [-0.022, 12.046, -6.956], [-2.022, 12.039, -5.679], [-6.011, 8.017, -5.713], [2.028, 4.028, -5.677], [1.972, 8.017, -5.7], [-1.98, 4.021, -5.712], [-1.989, 8.008, -5.698], [-2.006, 10.03, -4.14], [-6.018, 6.018, -4.14], [-6.018, 10.03, -4.14], [2.006, 6.018, -4.14], [2.006, 10.03, -4.14], [-2.006, 6.018, -4.14], [0.0, 10.03, -2.588], [-4.012, 6.018, -2.588], [-4.012, 10.03, -2.588], [-4.012, 14.041, -2.588], [0.0, 2.006, -2.588], [0.0, 6.018, -2.588], [0.0, 12.035, -1.294], [-4.012, 8.024, -1.294], [-4.012, 12.035, -1.294], [0.0, 0.0, -1.294], [0.0, 4.012, -1.294], [0.0, 8.024, -1.294], [-2.006, 12.035, 0.0], [-6.018, 8.024, 0.0], [2.006, 4.012, 0.0], [2.006, 8.024, 0.0], [-2.006, 4.012, 0.0], [-2.006, 8.024, 0.0], [-2.006, 10.03, 1.552], [-6.018, 6.018, 1.552], [-6.018, 10.03, 1.552], [2.006, 6.018, 1.552], [2.006, 10.03, 1.552], [-2.006, 6.018, 1.552], [0.0, 10.03, 3.104], [-4.012, 6.018, 3.104], [-4.012, 10.03, 3.104], [-4.012, 14.041, 3.104], [0.0, 2.006, 3.104], [0.0, 6.018, 3.104], [0.0, 12.035, 4.398], [-4.012, 8.024, 4.398], [-4.012, 12.035, 4.398], [0.0, 0.0, 4.398], [0.0, 4.012, 4.398], [0.0, 8.024, 4.398], [-2.011, 12.054, 5.69], [-5.986, 7.986, 5.712], [2.011, 3.983, 5.661], [1.998, 7.993, 5.684], [-2.01, 4.072, 5.658], [-2.025, 8.034, 5.716], [-1.968, 2.045, 7.138], [-5.503, 10.014, 7.215], [-2.532, 10.073, 7.237], [2.051, 5.961, 7.236], [-2.101, 6.032, 7.285], [-2.052, 14.019, 7.347], [-0.179, 10.073, 8.492], [0.242, 1.994, 8.534], [-0.059, 5.888, 8.803], [-4.063, 13.83, 8.842], [-3.986, 5.798, 9.006], [0.053, 8.085, 9.657], [-4.068, 15.981, 9.663], [0.098, 3.786, 10.056], [0.028, 11.697, 10.229], [-4.068, 7.202, 10.964], [1.903, 8.147, 11.037], [-3.085, 9.4, 11.095], [-6.219, 8.142, 11.134], [-1.768, 3.234, 11.423], [-1.011, 8.814, 11.658], [1.611, 4.168, 11.816], [-3.265, 13.519, 11.878], [-2.053, 11.405, 12.542], [0.412, 6.524, 12.572], [-5.289, 9.912, 12.658], [3.735, 7.947, 12.685], [-3.002, 5.007, 12.698], [0.831, 9.739, 13.35], [-5.648, 6.592, 13.612], [-0.119, 3.371, 13.629], [-2.523, 8.115, 13.627], [-4.856, 12.967, 13.76], [-1.309, 5.847, 14.573], [1.907, 7.438, 14.608], [-0.561, 12.264, 14.638], [-3.665, 10.685, 14.652], [-6.926, 9.11, 14.655], [-1.399, 10.102, 15.14], [-2.303, 3.72, 15.181], [-4.668, 8.576, 15.206], [0.926, 5.334, 15.235], [-3.816, 14.96, 15.271], [-0.289, 7.821, 16.164], [-2.681, 12.633, 16.243], [-1.116, 1.411, 16.167], [-3.501, 6.215, 16.185], [-5.907, 11.043, 16.217], [-0.714, 4.608, 17.245], [-3.079, 9.434, 17.238], [2.511, 6.22, 17.258], [0.099, 11.031, 17.254], [-6.294, 7.84, 17.275], [-1.848, 6.939, 18.214], [-4.262, 11.754, 18.246], [1.349, 8.546, 18.215], [-5.055, 5.346, 18.243], [0.54, 2.128, 18.226], [1.491, 4.245, 18.831], [-0.906, 9.052, 18.831], [-3.313, 13.876, 18.84], [-1.718, 2.637, 18.828], [-4.103, 7.461, 18.83], [0.334, 6.569, 19.8], [-2.064, 11.383, 19.8], [3.542, 8.177, 19.804], [-2.868, 4.965, 19.802], [-5.28, 9.78, 19.805], [-0.07, 3.36, 20.867], [-2.468, 8.175, 20.87], [-4.879, 12.99, 20.871], [0.736, 9.778, 20.867], [-5.674, 6.575, 20.87], [-1.311, 5.852, 21.846], [-3.709, 10.665, 21.841], [1.896, 7.454, 21.841], [-0.505, 12.269, 21.842], [-6.924, 9.062, 21.842], [0.951, 5.338, 22.442], [-1.452, 10.151, 22.45], [-3.857, 14.971, 22.44], [-2.262, 3.734, 22.449], [-4.659, 8.552, 22.449], [-0.298, 7.831, 23.426], [-2.691, 12.652, 23.414], [-1.102, 1.411, 23.408], [-3.506, 6.228, 23.422], [-5.901, 11.042, 23.406], [-0.692, 4.615, 24.476], [-3.09, 9.424, 24.49], [2.53, 6.222, 24.461], [0.101, 11.029, 24.487], [-6.303, 7.822, 24.482]]}, "structure_relaxed_in_r2scan": {"lattice_angstrom": [[4.012, 8.024, 0.0], [-8.024, 8.024, 0.0], [1.751, -6.694, 40.706]], "species": ["Si", "Si", "Si", "Si", "Si", "Si", "Si", "Si", "Si", "Si", "Zr", "Zr", "Zr", "Zr", "Zr", "Zr", "Zr", "Zr", "Zr", "Zr", "P", "P", "P", "P", "P", "P", "In", "In", "In", "In", "In", "In", "P", "P", "P", "P", "P", "P", "Al", "Al", "Al", "Al", "Al", "Al", "P", "P", "P", "P", "P", "P", "In", "In", "In", "In", "In", "In", "P", "P", "P", "P", "P", "P", "Al", "Al", "Al", "Al", "Al", "Al", "P", "P", "P", "P", "P", "P", "In", "In", "In", "In", "In", "In", "P", "P", "P", "P", "P", "P", "Al", "Al", "Al", "Al", "Al", "Al", "P", "P", "P", "P", "P", "P", "In", "In", "In", "In", "In", "In", "P", "P", "P", "P", "P", "Al", "Al", "Al", "Al", "Al", "P", "P", "P", "P", "P", "P", "P", "Zr", "Zr", "Zr", "Zr", "Zr", "Zr", "Zr", "Zr", "Zr", "Zr", "Si", "Si", "Si", "Si", "Si", "Si", "Si", "Si", "Si", "Si", "Zr", "Zr", "Zr", "Zr", "Zr", "Zr", "Zr", "Zr", "Zr", "Zr", "Si", "Si", "Si", "Si", "Si", "Si", "Si", "Si", "Si", "Si", "Zr", "Zr", "Zr", "Zr", "Zr", "Zr", "Zr", "Zr", "Zr", "Zr", "Si", "Si", "Si", "Si", "Si", "Si", "Si", "Si", "Si", "Si", "Zr", "Zr", "Zr", "Zr", "Zr", "Zr", "Zr", "Zr", "Zr", "Zr"], "cartesian_positions_angstrom": [[-1.223, 8.86, -15.338], [-1.992, 2.416, -15.323], [-4.41, 7.245, -15.333], [-3.628, 13.666, -15.31], [1.211, 4.019, -15.302], [-0.208, 10.945, -14.644], [-3.484, 9.349, -14.66], [-1.04, 4.514, -14.632], [2.147, 6.13, -14.602], [-6.664, 7.718, -14.571], [-1.393, 13.237, -13.859], [0.956, 8.464, -13.804], [-2.198, 6.844, -13.821], [-4.595, 11.652, -13.76], [0.194, 2.019, -13.764], [-1.839, 10.07, -12.717], [0.601, 5.208, -12.588], [-2.519, 3.615, -12.586], [-4.242, 14.784, -12.566], [-4.987, 8.391, -12.57], [-3.809, 5.854, -11.954], [-6.207, 10.868, -11.908], [2.6, 9.129, -11.898], [-0.538, 7.53, -11.859], [-2.915, 12.478, -11.856], [-2.644, 8.032, -11.234], [2.074, 6.006, -10.011], [-5.994, 6.434, -10.014], [-2.046, 5.421, -9.823], [-1.97, 10.313, -9.788], [-1.896, 2.389, -9.731], [-5.964, 9.556, -9.741], [0.045, 5.971, -8.38], [-3.992, 14.077, -8.344], [-4.06, 5.97, -8.31], [0.057, 10.04, -8.262], [0.077, 1.986, -8.226], [-3.964, 10.041, -8.24], [0.01, 7.977, -7.038], [-3.96, 7.985, -6.993], [0.067, 4.032, -6.976], [-4.014, 12.078, -7.004], [3.992, 7.989, -6.96], [-0.018, 12.04, -6.952], [-2.023, 12.033, -5.684], [-5.997, 8.019, -5.71], [2.037, 4.024, -5.677], [1.986, 8.015, -5.695], [-1.981, 4.018, -5.71], [-1.97, 8.011, -5.704], [-2.006, 10.03, -4.14], [-6.018, 6.018, -4.14], [-6.018, 10.03, -4.14], [2.006, 6.018, -4.14], [2.006, 10.03, -4.14], [-2.006, 6.018, -4.14], [0.0, 10.03, -2.588], [-4.012, 6.018, -2.588], [-4.012, 10.03, -2.588], [-4.012, 14.041, -2.588], [0.0, 2.006, -2.588], [0.0, 6.018, -2.588], [0.0, 12.035, -1.294], [-4.012, 8.024, -1.294], [-4.012, 12.035, -1.294], [0.0, 0.0, -1.294], [0.0, 4.012, -1.294], [0.0, 8.024, -1.294], [-2.006, 12.035, 0.0], [-6.018, 8.024, 0.0], [2.006, 4.012, 0.0], [2.006, 8.024, 0.0], [-2.006, 4.012, 0.0], [-2.006, 8.024, 0.0], [-2.006, 10.03, 1.552], [-6.018, 6.018, 1.552], [-6.018, 10.03, 1.552], [2.006, 6.018, 1.552], [2.006, 10.03, 1.552], [-2.006, 6.018, 1.552], [0.0, 10.03, 3.104], [-4.012, 6.018, 3.104], [-4.012, 10.03, 3.104], [-4.012, 14.041, 3.104], [0.0, 2.006, 3.104], [0.0, 6.018, 3.104], [0.0, 12.035, 4.398], [-4.012, 8.024, 4.398], [-4.012, 12.035, 4.398], [0.0, 0.0, 4.398], [0.0, 4.012, 4.398], [0.0, 8.024, 4.398], [-2.011, 12.048, 5.698], [-5.989, 7.999, 5.716], [2.007, 3.982, 5.668], [1.994, 8.005, 5.696], [-2.01, 4.063, 5.67], [-2.022, 8.035, 5.721], [-1.969, 2.047, 7.159], [-5.498, 10.023, 7.23], [-2.544, 10.062, 7.244], [2.038, 5.966, 7.236], [-2.096, 6.027, 7.28], [-2.068, 14.023, 7.327], [-0.185, 10.082, 8.51], [0.243, 2.028, 8.566], [-0.073, 5.882, 8.845], [-4.075, 13.849, 8.842], [-3.983, 5.828, 9.007], [0.026, 8.087, 9.664], [-4.046, 16.001, 9.643], [0.057, 3.789, 10.112], [-0.013, 11.746, 10.206], [-4.036, 7.183, 11.0], [1.9, 8.128, 11.035], [-3.093, 9.382, 11.106], [-6.223, 8.045, 11.207], [-1.791, 3.119, 11.484], [-0.986, 8.848, 11.678], [1.624, 4.176, 11.826], [-3.258, 13.557, 11.869], [-2.056, 11.427, 12.534], [0.403, 6.519, 12.557], [-5.285, 9.933, 12.671], [3.714, 8.022, 12.704], [-2.988, 4.971, 12.691], [0.798, 9.745, 13.436], [-5.656, 6.589, 13.649], [-0.103, 3.367, 13.664], [-2.496, 8.127, 13.646], [-4.849, 12.999, 13.773], [-1.304, 5.837, 14.561], [1.919, 7.423, 14.616], [-0.55, 12.254, 14.63], [-3.656, 10.689, 14.634], [-6.914, 9.128, 14.658], [-1.403, 10.096, 15.176], [-2.29, 3.718, 15.202], [-4.656, 8.567, 15.207], [0.932, 5.324, 15.249], [-3.81, 14.98, 15.286], [-0.284, 7.814, 16.157], [-2.674, 12.632, 16.23], [-1.094, 1.398, 16.168], [-3.49, 6.207, 16.174], [-5.891, 11.044, 16.211], [-0.705, 4.606, 17.264], [-3.08, 9.438, 17.254], [2.52, 6.224, 17.27], [0.105, 11.018, 17.271], [-6.285, 7.847, 17.3], [-1.846, 6.936, 18.198], [-4.253, 11.755, 18.231], [1.353, 8.542, 18.202], [-5.047, 5.34, 18.226], [0.547, 2.131, 18.216], [1.496, 4.25, 18.834], [-0.907, 9.053, 18.836], [-3.303, 13.878, 18.836], [-1.714, 2.635, 18.835], [-4.101, 7.458, 18.833], [0.334, 6.569, 19.769], [-2.066, 11.386, 19.775], [3.545, 8.174, 19.773], [-2.868, 4.967, 19.774], [-5.275, 9.78, 19.773], [-0.068, 3.365, 20.858], [-2.469, 8.174, 20.864], [-4.875, 12.991, 20.866], [0.736, 9.778, 20.86], [-5.673, 6.574, 20.866], [-1.311, 5.858, 21.804], [-3.712, 10.668, 21.8], [1.901, 7.458, 21.796], [-0.504, 12.272, 21.801], [-6.923, 9.067, 21.796], [0.956, 5.337, 22.422], [-1.453, 10.148, 22.431], [-3.852, 14.969, 22.42], [-2.257, 3.734, 22.429], [-4.655, 8.551, 22.431], [-0.288, 7.83, 23.363], [-2.687, 12.64, 23.364], [-1.094, 1.413, 23.343], [-3.501, 6.225, 23.368], [-5.901, 11.04, 23.35], [-0.691, 4.626, 24.452], [-3.093, 9.428, 24.465], [2.528, 6.225, 24.432], [0.105, 11.029, 24.456], [-6.301, 7.824, 24.453]]}}, {"contact_face": "(100)", "contact_strains_percent": [6.7, -0.3], "area_angstrom2": 64.4, "formula": "Al16In16P37Si18Zr26", "electron_barrier_eV": 0.81, "hole_barrier_eV": 1.42, "interface_energy_J_per_m2": 0.36, "rough_electron_barriers_at_the_semiconductors_upper_and_lower_faces_from_the_field_in_its_middle_eV": [0.38, 1.25], "k_mesh": [6, 2, 1], "largest_force_eV_per_angstrom": 0.041, "relaxation_settled": true, "thickest_mixed_layer_angstrom": 2.0, "contact_atoms": 44, "contact_atoms_over_3.6_angstrom_from_the_semiconductors": 27, "structure_from_the_learned_potential": {"lattice_angstrom": [[4.012, 4.012, 0.0], [-8.024, 8.024, 0.0], [-4.787, 2.847, 37.409]], "species": ["Si", "Si", "Si", "Si", "Si", "Si", "Zr", "Zr", "Zr", "Zr", "Zr", "Zr", "P", "P", "P", "P", "P", "In", "Zr", "In", "In", "In", "P", "P", "P", "P", "Al", "Al", "Al", "Al", "P", "P", "P", "P", "In", "In", "In", "In", "P", "P", "P", "P", "Al", "Al", "Al", "Al", "P", "P", "P", "P", "In", "In", "In", "In", "P", "P", "P", "P", "Al", "Al", "Al", "Al", "P", "P", "P", "P", "In", "In", "In", "In", "P", "P", "P", "P", "Al", "Al", "Al", "Al", "Zr", "P", "P", "P", "P", "Zr", "Zr", "Zr", "Zr", "Zr", "Zr", "Si", "Si", "Si", "Si", "Si", "Si", "Zr", "Zr", "Zr", "Zr", "Zr", "Zr", "Si", "Si", "Si", "Si", "Si", "Si", "Zr", "Zr", "Zr", "Zr", "Zr", "Zr"], "cartesian_positions_angstrom": [[2.13, 3.895, -15.6], [-3.164, 9.208, -15.568], [-0.518, 6.563, -15.554], [-0.255, 4.173, -14.959], [-5.605, 9.556, -14.97], [-2.939, 6.753, -14.948], [-3.536, 11.619, -14.176], [1.848, 6.239, -14.13], [-0.813, 8.794, -13.933], [-4.17, 8.222, -13.113], [1.093, 2.979, -12.958], [-1.448, 5.571, -12.907], [3.199, 4.807, -12.335], [-6.113, 6.431, -12.413], [-3.259, 3.572, -12.188], [-2.344, 7.65, -11.413], [-0.255, 4.175, -11.051], [-6.48, 8.62, -11.02], [1.984, 6.007, -10.458], [-2.076, 9.793, -9.819], [-1.878, 5.808, -9.67], [1.936, 3.022, -9.492], [-0.206, 2.026, -8.37], [-4.032, 5.958, -8.324], [0.228, 6.047, -8.31], [-4.029, 10.037, -8.237], [-0.024, 4.013, -7.014], [0.037, 0.066, -7.0], [-4.034, 8.009, -7.007], [0.016, 7.988, -6.972], [-2.014, 8.012, -5.711], [-6.007, 8.025, -5.685], [2.008, 3.998, -5.711], [-2.001, 4.03, -5.672], [-2.006, 6.018, -4.14], [-2.006, 10.03, -4.14], [2.006, 2.006, -4.14], [2.006, 6.018, -4.14], [0.0, 6.018, -2.588], [-4.012, 6.018, -2.588], [-4.012, 10.03, -2.588], [0.0, 2.006, -2.588], [0.0, 8.024, -1.294], [-4.012, 8.024, -1.294], [0.0, 0.0, -1.294], [0.0, 4.012, -1.294], [-2.006, 8.024, 0.0], [-6.018, 8.024, 0.0], [2.006, 4.012, 0.0], [-2.006, 4.012, 0.0], [-2.006, 6.018, 1.552], [-2.006, 10.03, 1.552], [2.006, 2.006, 1.552], [2.006, 6.018, 1.552], [0.0, 6.018, 3.104], [-4.012, 6.018, 3.104], [-4.012, 10.03, 3.104], [0.0, 2.006, 3.104], [0.0, 8.024, 4.398], [-4.012, 8.024, 4.398], [0.0, 0.0, 4.398], [0.0, 4.012, 4.398], [-2.006, 8.008, 5.72], [-6.018, 8.033, 5.72], [2.002, 3.976, 5.695], [-2.002, 4.032, 5.695], [-2.005, 1.998, 7.159], [-2.009, 10.027, 7.234], [-2.043, 6.001, 7.277], [2.032, 2.015, 7.283], [0.045, 5.964, 8.793], [-4.044, 5.99, 8.841], [-3.985, 10.019, 8.843], [-0.051, 2.014, 8.808], [-0.226, 7.983, 10.087], [-4.016, 8.002, 10.112], [-7.802, 8.014, 10.107], [-0.01, 4.001, 10.33], [1.999, 6.012, 10.71], [-2.069, 7.661, 11.462], [-5.953, 8.35, 11.478], [3.221, 4.501, 12.261], [-3.26, 3.491, 12.268], [1.308, 2.632, 12.838], [-1.322, 5.367, 12.846], [-3.989, 8.062, 13.077], [-3.294, 11.364, 13.958], [-0.734, 8.687, 13.968], [1.986, 5.992, 14.058], [0.043, 4.051, 14.826], [-5.302, 9.494, 14.889], [-2.613, 6.682, 14.894], [0.331, 1.641, 15.442], [-2.37, 4.325, 15.449], [-5.033, 7.009, 15.46], [2.355, 3.714, 16.385], [-0.318, 6.368, 16.376], [-2.991, 9.037, 16.367], [-6.335, 8.386, 17.44], [-0.977, 3.028, 17.418], [-3.659, 5.695, 17.44], [-4.372, 10.345, 18.354], [0.982, 4.993, 18.372], [-1.696, 7.662, 18.364], [-0.618, 0.725, 18.94], [-3.283, 3.394, 18.933], [-5.977, 6.069, 18.922], [1.346, 2.668, 19.866], [-1.324, 5.355, 19.86], [-4.023, 8.036, 19.852], [-3.332, 11.369, 20.915], [2.034, 6.038, 20.924], [-0.655, 8.722, 20.894]]}, "structure_relaxed_in_r2scan": {"lattice_angstrom": [[4.012, 4.012, 0.0], [-8.024, 8.024, 0.0], [-4.701, 2.807, 37.246]], "species": ["Si", "Si", "Si", "Si", "Si", "Si", "Zr", "Zr", "Zr", "Zr", "Zr", "Zr", "P", "P", "P", "P", "P", "In", "Zr", "In", "In", "In", "P", "P", "P", "P", "Al", "Al", "Al", "Al", "P", "P", "P", "P", "In", "In", "In", "In", "P", "P", "P", "P", "Al", "Al", "Al", "Al", "P", "P", "P", "P", "In", "In", "In", "In", "P", "P", "P", "P", "Al", "Al", "Al", "Al", "P", "P", "P", "P", "In", "In", "In", "In", "P", "P", "P", "P", "Al", "Al", "Al", "Al", "Zr", "P", "P", "P", "P", "Zr", "Zr", "Zr", "Zr", "Zr", "Zr", "Si", "Si", "Si", "Si", "Si", "Si", "Zr", "Zr", "Zr", "Zr", "Zr", "Zr", "Si", "Si", "Si", "Si", "Si", "Si", "Zr", "Zr", "Zr", "Zr", "Zr", "Zr"], "cartesian_positions_angstrom": [[2.047, 3.916, -15.562], [-3.252, 9.221, -15.485], [-0.629, 6.598, -15.485], [-0.33, 4.221, -14.945], [-5.694, 9.589, -14.891], [-3.044, 6.797, -14.886], [-3.62, 11.615, -14.16], [1.754, 6.274, -14.137], [-0.904, 8.856, -13.898], [-4.259, 8.311, -13.017], [1.0, 3.04, -12.966], [-1.503, 5.584, -12.882], [3.088, 4.85, -12.378], [-6.15, 6.522, -12.255], [-3.327, 3.629, -12.172], [-2.416, 7.566, -11.395], [-0.302, 4.177, -11.025], [-6.666, 8.765, -11.008], [1.992, 6.043, -10.426], [-2.022, 9.614, -9.827], [-1.83, 5.784, -9.63], [2.03, 3.15, -9.494], [-0.153, 2.012, -8.385], [-4.003, 5.931, -8.319], [0.261, 6.05, -8.269], [-3.985, 10.019, -8.269], [0.025, 4.0, -7.021], [0.074, 0.046, -7.018], [-4.012, 8.005, -7.014], [0.043, 7.986, -6.942], [-2.001, 8.008, -5.701], [-5.984, 8.024, -5.684], [2.046, 3.997, -5.709], [-1.962, 4.027, -5.668], [-2.006, 6.018, -4.14], [-2.006, 10.03, -4.14], [2.006, 2.006, -4.14], [2.006, 6.018, -4.14], [0.0, 6.018, -2.588], [-4.012, 6.018, -2.588], [-4.012, 10.03, -2.588], [0.0, 2.006, -2.588], [0.0, 8.024, -1.294], [-4.012, 8.024, -1.294], [0.0, 0.0, -1.294], [0.0, 4.012, -1.294], [-2.006, 8.024, 0.0], [-6.018, 8.024, 0.0], [2.006, 4.012, 0.0], [-2.006, 4.012, 0.0], [-2.006, 6.018, 1.552], [-2.006, 10.03, 1.552], [2.006, 2.006, 1.552], [2.006, 6.018, 1.552], [0.0, 6.018, 3.104], [-4.012, 6.018, 3.104], [-4.012, 10.03, 3.104], [0.0, 2.006, 3.104], [0.0, 8.024, 4.398], [-4.012, 8.024, 4.398], [0.0, 0.0, 4.398], [0.0, 4.012, 4.398], [-2.005, 8.015, 5.717], [-6.019, 8.033, 5.722], [1.999, 3.982, 5.697], [-2.0, 4.034, 5.695], [-2.002, 2.002, 7.19], [-2.008, 10.028, 7.259], [-2.031, 6.009, 7.282], [2.03, 2.012, 7.296], [0.032, 5.986, 8.822], [-4.024, 5.995, 8.849], [-3.994, 10.043, 8.859], [-0.04, 2.026, 8.834], [-0.165, 8.023, 10.141], [-4.013, 8.015, 10.108], [-7.84, 8.012, 10.161], [-0.044, 4.016, 10.295], [1.994, 6.0, 10.744], [-2.062, 7.738, 11.466], [-5.945, 8.302, 11.477], [3.21, 4.525, 12.317], [-3.273, 3.436, 12.327], [1.315, 2.613, 12.828], [-1.374, 5.383, 12.832], [-3.986, 8.056, 13.08], [-3.273, 11.373, 13.969], [-0.732, 8.706, 14.005], [1.982, 5.993, 14.087], [0.033, 4.046, 14.786], [-5.303, 9.481, 14.881], [-2.625, 6.677, 14.902], [0.338, 1.65, 15.426], [-2.345, 4.333, 15.435], [-5.015, 7.026, 15.457], [2.342, 3.699, 16.341], [-0.313, 6.362, 16.331], [-2.997, 9.036, 16.33], [-6.343, 8.381, 17.421], [-0.984, 3.018, 17.4], [-3.66, 5.689, 17.406], [-4.367, 10.352, 18.302], [0.99, 4.998, 18.311], [-1.688, 7.662, 18.307], [-0.632, 0.712, 18.877], [-3.295, 3.382, 18.868], [-5.985, 6.053, 18.857], [1.342, 2.667, 19.762], [-1.314, 5.338, 19.765], [-4.024, 8.044, 19.746], [-3.33, 11.379, 20.844], [2.03, 6.049, 20.853], [-0.638, 8.725, 20.814]]}}], "notes_on_the_results": {"notes": ["in cells 1 and 2 the two interfaces together are rich in the semiconductor's anions, as the search could choose among a face's endings and add atoms; a real contact with fewer to draw on could have another barrier", "in 1 of its 2 cells the two crystals have mixed, so the interface isn't abrupt: the barrier there is that of the mixed layer found, and not of the contact's own crystal and face, and the interface energy includes the heat of that reaction, as far as this thin cell and short search let it go", "the search could add or remove atoms at the chemical potentials given, as if from a reservoir, and the interface energy includes what that gained; had the two crystals been their only source, with pure elements left over or the alloy's proportions shifted, the same cells would give 1.65 J/m², or less if those elements reacted in turn", "along (001) this ordered alloy is a stack of pure planes, and the search tried only three of each face's four endings, so which parent compound's layer meets the contact, and a surplus of up to a plane, may come from that limit or from only a slight preference"]}, "run_times": ["structure search with the learned potential PET-MAD, 2 runs (113 to 191 atoms): 604 to 848 s each on 16 vCPUs (AMD EPYC).", "r²SCAN relaxation in our DFT code, 2 runs (113 to 191 atoms): 98 to 258 s each on 16 vCPUs (AMD EPYC, Intel Xeon).", "r²SCAN single point in our DFT code (191 atoms): 996 s on 60 vCPUs (Intel Xeon).", "r²SCAN single point in our DFT code (113 atoms): 64 s on 16 vCPUs (AMD EPYC)."]}